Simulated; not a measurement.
{"formula": "Co3ZnAl4", "space_group": "P4/mmm", "property": "orbital make-up of the electronic states", "method": {"name": "r²SCAN, with Löwdin's projections of the states", "program": "our DFT code", "known_error": "In our tests on 61 crystals, our DFT code and VASP agreed within 0.05 eV on a centre and 1 point on a share nine times in ten, but another choice of orbitals often changes a share by 10 to 60% of itself, and typically moves a centre by 0.1 eV, or by 0.3 for an early metal's d and 0.7 for a metal's p."}, "notes": ["Our DFT code projects the states on free atoms' orbitals, made orthogonal by Löwdin's method, and our own script averages over energy, so counts and shares are approximate.", "A shell's centre is the mean energy of the middle 80% of its filled states, over all its element's atoms, and its marks are the means around their 10% and 90% points. Its count includes its share of the bonds, so a formally empty shell has one too.", "In our tests against measurement (in arXiv:1505.05245 and arXiv:2007.11150), r²SCAN put the d states of Zn and Cd 1.6 to 3.2 eV too high.", "Energies are from the Fermi level, and states are counted down to −12 eV, or −17 for Zn 3d and Al 3p. A shell may have gaps between its marks, so its centre is a mean and needn't be a level. Weight in a distant band can pull a mark far out, and the centre too.", "Densities of states are of both spins, and are converged to about 5%, except beside narrow peaks and in dips. Those at the Fermi level are averaged over about 0.1 eV, so beside a steep edge they take in its tail.", "The rest of the states lies in shells that aren't named, such as most elements' outer s, or in no orbital, as between the atoms. Most metals' empty p shells aren't projected on, so their neighbours' counts and shares take in part of that weight.", "The remaining notes are on the crystal's structure and ground state.", "r²SCAN puts the magnetic metals Cr, Fe and Co too low in energy beside many of their compounds, so one that has been made can seem unstable, most of all where that element is among its competing phases.", "r²SCAN can give a metal moments that are too large, or that the real one lacks, and can choose the wrong order."], "structure": {"cell": {"a": 2.894, "c": 11.676}, "sites": [["Co", "1a", 0, 0, 0], ["Co", "2g", 0, 0, 0.2422], ["Zn", "1b", 0, 0, 0.5], ["Al", "2h", 0.5, 0.5, 0.1183], ["Al", "2h", 0.5, 0.5, 0.352]], "relaxed_in": "r²SCAN", "starting_structure": "a calculated one from the Alexandria database"}, "values": {"filled_shells": {"Co 3d": {"electrons_per_atom": 8.1, "centre_eV": -2.07, "lower_mark_eV": -4.0, "upper_mark_eV": -0.9}, "Zn 3d": {"electrons_per_atom": 9.9, "centre_eV": -8.45, "lower_mark_eV": -8.9, "upper_mark_eV": -7.9}, "Al 3p": {"electrons_per_atom": 2.5, "centre_eV": -4.56, "lower_mark_eV": -8.8, "upper_mark_eV": -1.4}}, "states_at_the_fermi_level_per_eV_per_atom": 0.22, "mean_states_per_eV_per_atom_in_ranges_from_the_fermi_level": {"−1.5 to 0 eV": 0.8, "−0.3 to 0 eV": 0.25, "0 to 0.3 eV": 0.21, "0 to 1.5 eV": 0.37}, "shares_at_the_fermi_level_percent": {"Co 3d": 54, "Al 3p": 26, "the rest": 20}, "states_at_the_fermi_level_per_eV_per_atom_of_its_element": {"Co 3d": 0.32, "Zn 3d": 0.007, "Al 3p": 0.11}}, "ground_state": {"method": "r²SCAN", "program": "our DFT code", "energy_above_hull_meV_per_atom": 44, "magnetic_order": "antiferromagnetic"}, "notes_on_the_results": {"notes": ["Within 1.5 eV of the Fermi level the density of states, per eV and atom and averaged over about 0.1 eV, is highest (1.72) at the lower end of that range. Within 1.5 eV of the Fermi level it is lowest (0.20) at +0.15 eV."]}, "run_times": {"this_property": ["Our DFT code, r²SCAN single point with density of states (16 atoms, 432 k-points, 1,587-point k-mesh for the density of states, spin-polarised): 38 s on 16 vCPUs (AMD EPYC)."]}}